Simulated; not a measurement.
{"subject": "Segregation of Cl in place of Si to the (101) twin boundary of TiSi2 (C54)", "series": ["Guests in place of Si at the (101) twin boundary of TiSi2 (C54), in which the guest changes", "Cl in place of Si at the grain boundaries of TiSi2 (C54), in which the boundary changes"], "method": "Plane-wave PAW r²SCAN, at a cutoff of 360 eV, with no spin–orbit coupling, zero-point energy or entropy. The periodic cell has 168 sites and one guest for every 0.80 nm² of the boundary, 9.6 Å from its images. Its size is fixed, and its second boundary, whose atoms are held, is 14.5 Å away. The learned potential PET-MAD proposed forms at the boundary from 36 starts. r²SCAN relaxed 4 of those forms, mostly the likeliest to be lowest. The perfect crystal, in a cell of 96 sites, was searched likewise. Throughout, the perfect crystal included, the guest replaces one Si atom. It may prefer another sort of site, which isn't compared here. A guest beside a vacancy wasn't tried, and a large one may lie lower there. Relaxations ran to 0.015 eV/Å, looser than the program's default, on 6 k-points with a Gaussian smearing of 0.25 eV. Each energy is a single point on 24 k-points, at a smearing of 0.15 eV, with a search for lower electronic states, extrapolated to no smearing. In those the program solves a few k-points and interpolates to the rest, which isn't its default, and the search's trials take a coarser mesh. The other cells' meshes are about as dense. The other methods are such single points on r²SCAN's lowest structures, scaled to their own volume of TiSi2: PBEsol (390 eV, lengths × 0.996) and RPBE (390 eV, lengths × 1.0114). Neighbours are an element's atoms up to 1.25 times as far as its nearest. A segregation energy is a form's energy less that of the guest's lowest form in the perfect crystal, so a negative one means that the boundary binds it. Whether the guest would dissolve or precipitate isn't tested.", "known_errors": "In our tests on 6 cases in conducting compounds, twice the area moved the lowest segregation energy by 0.03 eV on average (3% of the mean size, and at most 0.05 eV), and the change in the work of separation by 0.02 eV on average (2% of the mean size, and at most 0.03 eV). Harder searches on other potentials found a form over 0.05 eV lower, in the bulk or at the boundary, in 1 of 20 random cases, and on the faces in 1 of 20. The wider cells were of NiAl, RuAl and TiN, the searches were in those, ZrN and TaN, and neither had a silicide or an antisite.", "lab_check": "Too few measurements could be compared to pass or fail our segregation energies in conducting compounds. Against the only one, a loosely measured free energy in NiAl, r²SCAN bound the guest too strongly, by 438% of the measured size.", "clean_boundary": {"method": "r²SCAN", "crystal": "C54", "disorientation_deg": 58.59, "energy_J_m2": 0.306, "excess_volume_A": -0.12, "work_of_separation_J_m2": 3.55, "roomiest_hole_radius_A": 1.76, "roomiest_hole_radius_in_the_bulk_A": 1.74, "repeat_in_coincidence_cells": 1, "found_by": "A search of 928 trials on interatomic potentials, ranked by the learned PET-MAD, varied the grains' slide, the boundary's number of atoms and its repeat, at the crystal's composition. r²SCAN relaxed the lowest candidates, and this is the lowest of those that ended soundly, or the simplest that ties with it."}, "in_the_perfect_crystal": [{"form": "in place of Si", "r²SCAN": {"site_without_the_guest": {"neighbours": "5 Si at a mean 2.66 Å and 5 Ti at a mean 2.67 Å", "Voronoi_volume_A3": 13.9}, "guest_to_neighbours_A": {"Ti": [2.49, 2.5, 2.67, 2.67, 2.75], "Si": [2.79, 2.79, 2.79, 2.94, 2.94, 3.22, 3.22, 3.24, 3.24]}, "guest_Voronoi_volume_A3": 14.9, "largest_move_of_the_host_A": 0.28, "guest_Bader_charge_e": -0.83}}], "at_the_boundary": [{"form": "in place of Si, on the plane", "such_places_per_nm2": 4.98, "r²SCAN": {"site_without_the_guest": {"neighbours": "5 Ti at a mean 2.61 Å and 6 Si at a mean 2.72 Å", "Voronoi_volume_A3": 13.6}, "guest_to_neighbours_A": {"Ti": [2.47, 2.47, 2.51, 2.71, 2.71], "Si": [2.74, 2.78, 2.78, 2.93, 3.03, 3.04, 3.2, 3.39, 3.39]}, "guest_Voronoi_volume_A3": 14.6, "largest_move_of_the_host_A": 0.26, "guest_Bader_charge_e": -0.85, "segregation_energy_eV": 0.05}}, {"form": "in place of Si, on the plane", "such_places_per_nm2": 4.98, "r²SCAN": {"site_without_the_guest": {"neighbours": "8 Si at a mean 2.82 Å and 5 Ti at a mean 2.63 Å", "Voronoi_volume_A3": 13.6}, "guest_to_neighbours_A": {"Ti": [2.44, 2.55, 2.64, 2.64, 2.68], "Si": [2.82, 2.82, 2.86, 2.91, 2.91, 3.13, 3.21, 3.21, 3.22]}, "guest_Voronoi_volume_A3": 14.8, "largest_move_of_the_host_A": 0.31, "guest_Bader_charge_e": -0.83, "segregation_energy_eV": 0.15}}, {"form": "in place of Si, 2.0 Å from the plane", "such_places_per_nm2": 9.95, "r²SCAN": {"site_without_the_guest": {"neighbours": "5 Si at a mean 2.62 Å and 5 Ti at a mean 2.67 Å", "Voronoi_volume_A3": 13.7}, "guest_to_neighbours_A": {"Ti": [2.51, 2.54, 2.55, 2.66, 2.89], "Si": [2.7, 2.71, 2.8, 2.9, 2.92, 3.14, 3.18, 3.22]}, "guest_Voronoi_volume_A3": 14.7, "largest_move_of_the_host_A": 0.3, "guest_Bader_charge_e": -0.84, "segregation_energy_eV": 0.35}}, {"form": "in place of Si, 2.1 Å from the plane", "such_places_per_nm2": 9.95, "r²SCAN": {"site_without_the_guest": {"neighbours": "6 Si at a mean 2.71 Å and 5 Ti at a mean 2.66 Å", "Voronoi_volume_A3": 13.7}, "guest_to_neighbours_A": {"Ti": [2.48, 2.49, 2.62, 2.64, 2.85], "Si": [2.74, 2.74, 2.74, 2.92, 2.92, 3.13, 3.18, 3.23, 3.23]}, "guest_Voronoi_volume_A3": 14.5, "largest_move_of_the_host_A": 0.26, "guest_Bader_charge_e": -0.83, "segregation_energy_eV": 0.44}}], "lowest_form": {"segregation_energy_eV": {"r²SCAN": 0.05, "PBEsol": 0.07, "RPBE": 0.01}, "agreement": "In PBEsol the guest prefers the bulk. In r²SCAN and RPBE the value is within 0.05 eV of zero. They span 0.06 eV, or 86% of the largest."}, "cohesion": {"method": "The cell is parted at the weakest cut that was found for the clean boundary (others may be as weak) by 13 Å of vacuum, with a dipole correction, and relaxed. The change in the work of separation is the guest's energy on the faces less that in its lowest form at the boundary (Rice and Wang's measure), so a positive one strengthens it and a negative one embrittles it. This is ideal brittle parting, with no plasticity, and it matters only as far as the guest gathers there. r²SCAN relaxed 5 of the potential's forms on the faces.", "lab_check": "Too few measurements could be compared to pass or fail our changes to cohesion in conducting compounds. r²SCAN had the right sign for 0 of 2 guests that mechanical tests find to strengthen NiAl's boundaries, or for 2 of 2 with the guest left where the cut finds it. No other compound was checked.", "doubts": ["Some of these results are doubtful; see the notes after them."], "with_the_guest_in_its_lowest_form_on_or_just_under_either_face": {"form": "in place of Si, 1.3 Å beyond the outermost plane of a face that ends in Si and Ti", "r²SCAN": {"site_without_the_guest": {"neighbours": "4 Ti at a mean 2.58 Å and 5 Si at a mean 2.84 Å"}, "guest_off_that_site_A": 1.4, "guest_to_neighbours_A": {"Ti": [2.4, 2.66, 2.68]}, "largest_move_of_the_host_A": 1.5, "guest_Bader_charge_e": -0.76, "change_in_work_function_eV": 0.03, "segregation_energy_eV": -3.81}, "change_in_work_of_separation_eV_per_guest": {"r²SCAN": -3.86, "PBEsol": -3.26, "RPBE": -3.7}, "at_this_coverage": {"r²SCAN": {"J_m2": -0.77, "percent_of_the_clean_work": -21.7}}, "agreement": "The methods agree on the sign. In r²SCAN, PBEsol and RPBE it lowers the work of separation of the boundary. They span 0.60 eV, or 16% of the largest."}, "with_the_guest_left_where_that_cut_finds_it": {"form": "2.1 Å beyond the outermost plane of a face that ends in Si and Ti, with one Si site left empty on the other face", "r²SCAN": {"site_without_the_guest": {"neighbours": "4 Si at a mean 2.68 Å and 3 Ti at a mean 2.62 Å"}, "guest_to_neighbours_A": {"Ti": [2.45, 2.5], "Si": [3.14, 3.22]}, "largest_move_of_the_host_A": 0.67, "guest_Bader_charge_e": -0.69, "change_in_work_function_eV": 0.31, "segregation_energy_eV": -3.34}, "change_in_work_of_separation_eV_per_guest": {"r²SCAN": -3.39, "PBEsol": -3.01, "RPBE": -3.4}, "at_this_coverage": {"r²SCAN": {"J_m2": -0.68, "percent_of_the_clean_work": -19.0}}, "agreement": "The methods agree on the sign. In r²SCAN, PBEsol and RPBE it lowers the work of this parting, which isn't the easiest. They span 0.39 eV, or 11% of the largest."}, "notes_on_the_results": {"doubts": ["The host's moves on the faces count from a stored cell, which moves by up to 0.6 Å with no guest.", "In r²SCAN, on the faces, the cell without the guest is magnetic, which may be an artefact."]}}, "structure": {"about": "The lowest form at the boundary, relaxed in r²SCAN, in Å, from the guest outwards. The boundary is normal to z.", "cell": [[8.228, 4.885, 0.0], [-8.228, 4.885, 0.0], [0.0, 0.0, 28.94]], "atoms": "Cl 0.00 0.00 0.00; Ti -0.47 -1.39 -1.99; Ti -0.47 -1.39 1.99; Ti -2.50 -0.11 0.00; Ti 1.52 1.04 -1.99; Ti 1.52 1.04 2.00; Si 0.91 -2.58 0.00; Si -1.32 1.09 -2.19; Si -1.32 1.09 2.19; Si 1.06 2.73 0.00; Si -1.94 2.33 0.00; Si 3.03 -0.14 0.00; Si -1.90 -2.58 0.00; Si 2.31 -1.41 -2.05; Si 2.31 -1.41 2.05; Ti -0.47 3.47 -2.00; Ti -0.47 3.47 2.00; Si -3.27 -1.40 2.06; Si -3.27 -1.40 -2.06; Si 0.84 -0.21 -4.12; Si 0.84 -0.21 4.12; Ti 3.62 2.30 0.00; Ti 3.62 -2.59 0.00; Si -3.90 1.04 -2.08; Si -3.90 1.04 2.08; Si -1.24 -3.85 -2.08; Si -1.24 -3.85 2.08; Si -1.87 -0.25 -4.19; Si -1.87 -0.25 4.19; Ti 1.55 -3.87 -2.05; Ti 1.55 -3.87 2.05; Si 2.32 3.47 -2.10; Si 2.32 3.47 2.10; Si 0.22 2.23 -4.13; Si 0.22 2.23 4.13; Si 0.08 -4.81 0.00; Si 0.23 -2.65 -4.12; Si 0.23 -2.65 4.12; Si 4.34 1.04 2.08; Si 4.34 1.04 -2.08; Si -5.24 -0.14 0.00; Ti -2.58 2.20 -4.16; Ti -2.58 2.20 4.16; Ti 3.61 -0.24 -4.14; Ti 3.61 -0.24 4.14; Si 2.89 2.19 -4.16; Si 2.89 2.19 4.16; Si 4.94 -1.41 -2.07; Si 4.94 -1.41 2.07; Ti -2.57 -2.69 -4.14; Ti -2.57 -2.69 4.14; Ti 5.66 -0.12 0.00; Si 2.88 -2.68 -4.15; Si 2.88 -2.68 4.15; Ti -4.62 -0.24 -4.15; Ti -4.62 -0.24 4.15; Ti -0.51 0.93 -6.20; Ti -0.51 0.93 6.20; Si -1.22 -1.51 -6.23; Si -1.22 -1.51 6.23; Ti 1.55 -1.51 -6.20; Ti 1.55 -1.51 6.20; Si 2.27 0.93 -6.22; Si 2.27 0.93 6.22; Si -3.30 0.92 -6.23; Si -3.30 0.92 6.23; Si -1.23 3.37 -6.22; Si -1.23 3.37 6.22; Ti 1.55 3.37 -6.20; Ti 1.55 3.37 6.20; Ti -0.51 -3.95 -6.19; Ti -0.51 -3.95 6.19; Si -3.90 -1.53 -6.22; Si -3.90 -1.53 6.22; Si 6.39 -0.25 -4.15; Si 6.39 -0.25 4.15; Si 4.33 -1.52 -6.22; Si 4.32 -1.52 6.23; Si 4.94 0.92 -6.22; Si 4.94 0.92 6.22; Si 0.22 -0.33 -8.28; Si 0.22 -0.33 8.28; Si -7.41 -0.22 -4.13; Si -7.41 -0.22 4.13; Si 0.82 2.11 -8.28; Si 0.82 2.11 8.28; Si -5.96 0.93 -6.22; Si -5.96 0.93 6.22; Ti -2.56 -0.36 -8.31; Ti -2.56 -0.35 8.31; Si -1.85 2.09 -8.28; Si -1.85 2.09 8.29; Si 0.82 -2.78 -8.28; Si 0.82 -2.78 8.28; Si 2.89 -0.35 -8.28; Si 2.89 -0.35 8.29; Si -1.85 -2.80 -8.29; Si -1.85 -2.80 8.29; Ti 3.60 2.09 -8.30; Ti 3.60 2.09 8.31; Si 0.21 4.55 -8.28; Si 0.21 4.55 8.28; Ti -4.63 2.09 -8.31; Ti -4.63 2.09 8.31; Si -5.34 -0.35 -8.28; Si -5.34 -0.35 8.29; Ti 5.66 -0.35 -8.30; Ti 5.66 -0.35 8.31; Si -1.23 0.83 -10.35; Si -1.23 0.83 10.35; Ti -0.51 -1.62 -10.35; Ti -0.51 -1.62 10.35; Ti 1.55 0.83 -10.35; Ti 1.55 0.82 10.35; Si 2.27 -1.62 -10.35; Si 2.27 -1.62 10.35; Ti -0.51 3.27 -10.35; Ti -0.51 3.27 10.35; Si -3.30 -1.64 -10.38; Si -3.30 -1.64 10.38; Si 2.27 3.27 -10.35; Si 2.27 3.27 10.35; Si -3.89 0.80 -10.38; Si -3.89 0.80 10.38; Si -1.23 -4.06 -10.35; Si -1.23 -4.06 10.35; Si 4.34 0.80 -10.38; Si 4.34 0.80 10.38; Si 4.93 -1.64 -10.38; Si 4.93 -1.64 10.38; Ti -6.68 0.83 -10.35; Ti -6.68 0.82 10.35; Si 0.82 -0.45 -12.40; Si 0.82 -0.45 12.41; Si 0.22 1.99 -12.40; Si 0.22 1.99 12.41; Si -1.83 -0.46 -12.43; Si -1.83 -0.46 12.44; Si 0.22 -2.89 -12.40; Si 0.22 -2.89 12.41; Ti -2.58 1.98 -12.49; Ti -2.58 1.98 12.49; Si 2.87 1.98 -12.43; Si 2.87 1.98 12.44; Ti 3.61 -0.46 -12.49; Ti 3.61 -0.46 12.49; Ti -2.58 -2.90 -12.49; Ti -2.58 -2.90 12.49; Si 2.87 -2.91 -12.43; Si 2.87 -2.91 12.44; Ti -4.62 -0.46 -12.49; Ti -4.62 -0.46 12.49; Si 6.40 -0.46 -12.43; Si 6.40 -0.46 12.44; Si -7.41 -0.45 -12.40; Si -7.41 -0.45 12.41; Ti -0.49 0.71 -14.47; Si -1.13 -1.73 -14.47; Si 2.17 0.71 -14.47; Ti 1.53 -1.73 -14.47; Si -3.20 0.50 -14.47; Si -1.13 3.16 -14.47; Ti 1.53 3.15 -14.47; Ti -0.49 -4.17 -14.47; Si -4.00 -1.94 -14.47; Si 4.23 -1.94 -14.47; Si 5.03 0.50 -14.47; Si -6.06 0.71 -14.47"}, "run_times": ["relaxations with the learned potential PET-MAD, which propose the guest's sites, 3 runs (96 to 168 atoms): 51 to 449 s each on 16 vCPUs (AMD EPYC, Intel Xeon).", "r²SCAN relaxation, 8 runs (96 to 168 atoms): 70 to 268 s each on 8 vCPUs (AMD EPYC, Intel Xeon).", "r²SCAN single point, with a search for lower electronic states, in the DFT code, 2 runs (96 atoms): 284 to 297 s each on 8 vCPUs (AMD EPYC).", "PBEsol stresses of the perfect crystal, for its lattice, in the DFT code (6 atoms): 76 s on 16 vCPUs (AMD EPYC).", "PBEsol single point, with a search for lower electronic states, in the DFT code, 2 runs (96 atoms): 195 to 201 s each on 8 vCPUs (AMD EPYC).", "RPBE stresses of the perfect crystal, for its lattice, in the DFT code (6 atoms): 59 s on 16 vCPUs (AMD EPYC).", "RPBE single point, with a search for lower electronic states, in the DFT code, 2 runs (96 atoms): 169 to 181 s each on 8 vCPUs (AMD EPYC).", "r²SCAN single point, with a search for lower electronic states, in the DFT code, 2 runs (168 atoms): 30 to 74 s each on one H200.", "r²SCAN single point, with a search for lower electronic states, in the DFT code, 4 runs (168 atoms): 301 to 622 s each on 16 vCPUs (AMD EPYC, Intel Xeon).", "PBEsol single point, with a search for lower electronic states, in the DFT code, 3 runs (168 atoms): 19 to 29 s each on one H200.", "RPBE single point, with a search for lower electronic states, in the DFT code, 3 runs (168 atoms): 17 to 27 s each on one H200.", "r²SCAN relaxation, in which at least one calculation stopped for want of memory, 11 runs: 175 to 1,420 s each on 8 vCPUs (AMD EPYC, Intel Xeon).", "r²SCAN relaxation, 10 runs (168 atoms): 453 to 1,525 s each on 16 vCPUs (AMD EPYC, Intel Xeon, Intel Xeon 6975P-C, Intel Xeon Platinum 8488C).", "r²SCAN relaxation (168 atoms): 27 s on one H100.", "r²SCAN single point, with a search for lower electronic states, in the DFT code, 3 runs (168 atoms): 496 to 2,565 s each on 32 vCPUs (Intel Xeon).", "PBEsol single point, with a search for lower electronic states, in the DFT code (168 atoms): 567 s on 32 vCPUs (AMD EPYC 9755).", "RPBE single point, with a search for lower electronic states, in the DFT code (168 atoms): 322 s on 32 vCPUs (AMD EPYC).", "PBEsol single point, with a search for lower electronic states, in the DFT code (168 atoms): 510 s on 16 vCPUs (Intel Xeon).", "RPBE single point, with a search for lower electronic states, in the DFT code (168 atoms): 456 s on 16 vCPUs (Intel Xeon)."]}